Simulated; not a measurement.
{"formula": "Sr2Au3Ga", "space_group": "Pmm2", "property": "relaxed structure and formation energy", "method": {"name": "r²SCAN", "program": "dft", "known_error": "On alloys and other crystals with few anions or none in our tests, it missed measured formation enthalpies by 0.05 eV per atom and volumes by 1.5% on average. Its competing phases and elements may have used any of our builds. Put on one zero, their energies agreed within 0.13 meV per atom in nine of ten, but about one magnetic run in fifty ended in another state."}, "notes": ["A learned potential took the relaxation's first steps, and DFT finished it. No distortion of lower symmetry was looked for, except any that an order of spins or orbitals brings, so the crystal may be unstable against one.", "The values with spin–orbit coupling rest on a further run, with no atom moved. All the others leave it out.", "The hull is built from a list of measured and predicted phases of these elements, in the same method. Most of those were relaxed by a learned potential and then loosely by DFT, which in a few left the potential's cell as it was.", "In our tests the cohesive energies of 22 transition metals missed by 0.4 eV per atom on average, and a compound carries its elements' errors in proportion.", "The states at the Fermi level are averaged over about 0.1 eV.", "A label such as Sr1 counts that element's sites, in the structure's order.", "The formation energy is relative to fcc Sr (ferromagnetic in r²SCAN, unlike the real metal; the moments lower that metal by about 8 meV per Sr atom), fcc Au and α-Ga.", "Our list of phases has no other structure of this formula, so none was compared."], "values": {"formation_energy_eV_per_atom": -0.755, "energy_above_hull_meV_per_atom": 5, "cohesive_energy_eV_per_atom": 3.54, "band_gap_eV": 0.0, "states_at_fermi_level_per_eV_per_atom": 0.56, "unenhanced_sommerfeld_coefficient_mJ_per_K2_per_mol_of_atoms": 1.32, "density_g_per_cm3": 9.14, "volume_Å3_per_atom": 25.31, "magnetic_order": "none", "formation_energy_with_spin_orbit_eV_per_atom": -0.759, "band_gap_with_spin_orbit_eV": 0.0, "states_at_fermi_level_with_spin_orbit_per_eV_per_atom": 0.53, "dimensions_of_bonding": 3, "is_polar": true, "nearest_neighbours_Å": {"Au–Ga": 2.56, "Au–Au": 2.79, "Sr–Au": 3.25}, "neighbours": {"Sr1": "8 Au (4 at 3.25, 2 at 3.34 and 2 at 3.36 Å) and 4 Ga at 3.42 Å", "Sr2": "10 Au (4 at 3.30, 4 at 3.46 and 2 at 3.47 Å) and 2 Ga at 3.40 Å", "Au1": "3 Au (1 at 2.79 and 2 at 2.80 Å) and 6 Sr (4 at 3.30 and 2 at 3.36 Å)", "Au2": "2 Ga at 2.56 Å, 1 Au at 2.79 Å and 6 Sr (2 at 3.34 and 4 at 3.46 Å)", "Au3": "1 Ga at 2.58 Å, 2 Au at 2.80 Å and 6 Sr (4 at 3.25 and 2 at 3.47 Å)", "Ga": "3 Au (2 at 2.56 and 1 at 2.58 Å) and 6 Sr (2 at 3.40 and 4 at 3.42 Å)"}, "lowest_mixture_of_other_formulas": [{"formula": "SrAu2", "space_group": "Imma", "share_of_atoms": 0.5, "formation_energy_eV_per_atom": -0.793, "structure_is_from": "the Materials Project"}, {"formula": "SrAuGa", "space_group": "Imm2", "share_of_atoms": 0.5, "formation_energy_eV_per_atom": -0.726, "structure_is_from": "OQMD"}], "energy_above_that_mixture_meV_per_atom": 5}, "structure": {"cell": {"a": 4.081, "b": 4.593, "c": 8.103}, "sites": [["Sr", "1a", 0, 0, 0], ["Sr", "1b", 0, 0.5, 0.478], ["Au", "1c", 0.5, 0, 0.3292], ["Au", "1c", 0.5, 0, 0.6739], ["Au", "1d", 0.5, 0.5, 0.1309], ["Ga", "1d", 0.5, 0.5, 0.8131]], "relaxed_in": "r²SCAN", "before_relaxation": {"source": "a calculated one from the Alexandria database", "space_group": "Pmm2", "cell": {"a": 4.125, "b": 4.657, "c": 8.154}, "sites": [["Sr", "1a", 0, 0, 0], ["Sr", "1b", 0, 0.5, 0.4778], ["Au", "1c", 0.5, 0, 0.3296], ["Au", "1c", 0.5, 0, 0.675], ["Au", "1d", 0.5, 0.5, 0.1314], ["Ga", "1d", 0.5, 0.5, 0.8119]]}}, "notes_on_the_results": {"notes": ["The relaxed crystal is itself among the listed phases, one from Alexandria.", "No lower state came from starting with parallel spins."]}, "run_times": {"relaxation_and_ground_state": ["The learned potential PET-MAD, first guess at the structure, which DFT may not use (6 atoms): 14 s on 4 vCPUs (AMD EPYC).", "r²SCAN single point, 5 runs (6 atoms): from 10 s (216 k-points, light settings) to 30 s (576 k-points) on 4 vCPUs (AMD EPYC), summing to 1.7 min.", "r²SCAN relaxation (6 atoms, 252 k-points, 6 steps): 26 s on 4 vCPUs (AMD EPYC).", "r²SCAN relaxation (6 atoms, 576 k-points, 5 steps): 17 s on 16 vCPUs (AMD EPYC).", "r²SCAN single point with band energies (6 atoms, 280 k-points, bands at 254 k-points): 12 s on 16 vCPUs (AMD EPYC).", "r²SCAN single point with density of states (6 atoms, 120 k-points, 960-point k-mesh for the density of states): 26 s on 4 vCPUs (AMD EPYC).", "r²SCAN+SOC single point with density of states (6 atoms, 120 k-points, 960-point k-mesh for the density of states): 29 s on 16 vCPUs (AMD EPYC).", "Together these used 27 vCPU-minutes."]}}